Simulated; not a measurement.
{"series": "Permittivity and gap: perovskite SrTiO₃ with 3 Ba for Sr in 4 formula units, in the lowest arrangement found, as a (001) film clamped to the lattice of an electrode", "what_changes": "the electrode", "about": "These values are gathered from the members' own records, and the series may have further members that aren't given here. A pair of members is compared in the methods that have both. The methods disagree on it if two put it in opposite orders, each by more than any stated margin, and it's otherwise too close to tell if one is within that margin. Signs are counted likewise. A percentage is null where the mean size is within the margin. Agreement between methods doesn't show that they're right.", "quantities": [{"quantity": "1000 over the static permittivity normal to the film", "methods_and_checks": ["DFT in VASP at 0 K, in small ordered cells, from structures that the learned potential PET-MAD proposed. Each functional has its own relaxations. A ferroelectric cell's permittivity is that of one frozen domain. So a dopant or strain that makes it more polar can lower it here, and yet raise it at room temperature, by bringing the Curie point nearer. No such permittivity has a check against measurements. Of the checks against measurements that bear on such cells, r²SCAN+rVV10 passed 2 and missed 4, as the members' records say. It missed the check of changes with doping and alloying. A doped cell is one arrangement in one shape of cell, either of which can decide the sign of a change. Undoped SrTiO₃ is slightly ferroelectric here in r²SCAN+rVV10 and PBEsol, but not in the LDA, so a change that undoes this can raise its permittivity. The real crystal isn't polar even when cold, because of its ions' quantum motion, which is left out here."], "members": [{"member": "LaNiO₃", "note": "By formal charges, its ions' shifts give a polarisation in µC/cm² of 43.5 in r²SCAN+rVV10, 46.9 in PBEsol and 42.5 in the LDA. Its own record lists a doubt.", "r²SCAN+rVV10": 56.6, "PBEsol": 54.4, "LDA": 52.4}, {"member": "SrMoO₃", "note": "By formal charges, its ions' shifts give a polarisation in µC/cm² of 20.7 in r²SCAN+rVV10, 20.5 in PBEsol and 15 in the LDA. Its own record lists a doubt.", "r²SCAN+rVV10": 21.0, "PBEsol": 18.3, "LDA": 9.5}, {"member": "SrRuO₃", "note": "By formal charges, its ions' shifts give a polarisation in µC/cm² of 23.6 in r²SCAN+rVV10, 23.7 in PBEsol and 19.6 in the LDA. Its own record lists a doubt.", "r²SCAN+rVV10": 38.2, "PBEsol": 34.2, "LDA": 26.9}, {"member": "SrVO₃", "note": "By formal charges, its ions' shifts give a polarisation in µC/cm² of 40.1 in r²SCAN+rVV10, 42 in PBEsol and 37.1 in the LDA. Its own record lists a doubt.", "r²SCAN+rVV10": 54.4, "PBEsol": 51.0, "LDA": 48.0}], "agreement": {"margin": 0.6, "all methods": {"on_each_member's_sign": {"agree": 4, "disagree": 0}, "on_each_pair's_order": {"agree": 6, "disagree": 0}}, "PBEsol against r²SCAN+rVV10": {"on_each_member's_sign": {"agree": 4, "disagree": 0}, "on_each_pair's_order": {"agree": 6, "disagree": 0}, "mean_difference": -3.08, "mean_absolute_difference_as_percent_of_the_mean_size": 7.2, "mean_absolute_difference_in_changes_between_members_as_percent_of_their_mean_size": 5.0}, "LDA against r²SCAN+rVV10": {"on_each_member's_sign": {"agree": 4, "disagree": 0}, "on_each_pair's_order": {"agree": 6, "disagree": 0}, "mean_difference": -8.35, "mean_absolute_difference_as_percent_of_the_mean_size": 19.6, "mean_absolute_difference_in_changes_between_members_as_percent_of_their_mean_size": 21.8}}}, {"quantity": "1000 over the mean static permittivity", "methods_and_checks": ["DFT in VASP at 0 K, in small ordered cells, from structures that the learned potential PET-MAD proposed. Each functional has its own relaxations. A ferroelectric cell's permittivity is that of one frozen domain. So a dopant or strain that makes it more polar can lower it here, and yet raise it at room temperature, by bringing the Curie point nearer. No such permittivity has a check against measurements. Of the checks against measurements that bear on such cells, r²SCAN+rVV10 passed 2 and missed 4, as the members' records say. It missed the check of changes with doping and alloying. A doped cell is one arrangement in one shape of cell, either of which can decide the sign of a change. Undoped SrTiO₃ is slightly ferroelectric here in r²SCAN+rVV10 and PBEsol, but not in the LDA, so a change that undoes this can raise its permittivity. The real crystal isn't polar even when cold, because of its ions' quantum motion, which is left out here."], "members": [{"member": "LaNiO₃", "note": "By formal charges, its ions' shifts give a polarisation in µC/cm² of 43.5 in r²SCAN+rVV10, 46.9 in PBEsol and 42.5 in the LDA. Its own record lists a doubt.", "r²SCAN+rVV10": 27.7, "PBEsol": 27.1, "LDA": 28.7}, {"member": "SrMoO₃", "note": "By formal charges, its ions' shifts give a polarisation in µC/cm² of 20.7 in r²SCAN+rVV10, 20.5 in PBEsol and 15 in the LDA. Its own record lists a doubt.", "r²SCAN+rVV10": 12.0, "PBEsol": 11.1, "LDA": 6.8}, {"member": "SrRuO₃", "note": "By formal charges, its ions' shifts give a polarisation in µC/cm² of 23.6 in r²SCAN+rVV10, 23.7 in PBEsol and 19.6 in the LDA. Its own record lists a doubt.", "r²SCAN+rVV10": 6.3, "PBEsol": 5.6, "LDA": 9.1}, {"member": "SrVO₃", "note": "By formal charges, its ions' shifts give a polarisation in µC/cm² of 40.1 in r²SCAN+rVV10, 42 in PBEsol and 37.1 in the LDA. Its own record lists a doubt.", "r²SCAN+rVV10": 25.4, "PBEsol": 24.1, "LDA": 25.4}], "agreement": {"margin": 0.4, "all methods": {"on_each_member's_sign": {"agree": 4, "disagree": 0}, "on_each_pair's_order": {"agree": 5, "disagree": 1}}, "PBEsol against r²SCAN+rVV10": {"on_each_member's_sign": {"agree": 4, "disagree": 0}, "on_each_pair's_order": {"agree": 6, "disagree": 0}, "mean_difference": -0.875, "mean_absolute_difference_as_percent_of_the_mean_size": 4.9, "mean_absolute_difference_in_changes_between_members_as_percent_of_their_mean_size": 3.0}, "LDA against r²SCAN+rVV10": {"on_each_member's_sign": {"agree": 4, "disagree": 0}, "on_each_pair's_order": {"agree": 5, "disagree": 1}, "mean_difference": -0.35, "mean_absolute_difference_as_percent_of_the_mean_size": 12.6, "mean_absolute_difference_in_changes_between_members_as_percent_of_their_mean_size": 32.2}}}, {"quantity": "the permittivity between fields of ±1 MV/cm normal to the film", "methods_and_checks": ["DFT in VASP at 0 K, in small ordered cells, from structures that the learned potential PET-MAD proposed. Each functional has its own relaxations. Of the checks against measurements that bear on such cells, r²SCAN+rVV10 passed none and missed 1, as the members' records say. A doped cell is one arrangement in one shape of cell, either of which can decide the sign of a change."], "members": [{"member": "LaNiO₃", "note": "Its own record lists a doubt.", "r²SCAN+rVV10": 17.6, "PBEsol": 18.3, "LDA": 18.9}, {"member": "SrMoO₃", "note": "The field switches it in the LDA. Its own record lists a doubt.", "r²SCAN+rVV10": 50.1, "PBEsol": 59.4, "LDA": 264.0}, {"member": "SrRuO₃", "note": "Its own record lists a doubt.", "r²SCAN+rVV10": 26.2, "PBEsol": 29.3, "LDA": 37.3}, {"member": "SrVO₃", "note": "Its own record lists a doubt.", "r²SCAN+rVV10": 18.3, "PBEsol": 19.4, "LDA": 20.7}], "agreement": {"margin": 1.5, "all methods": {"on_each_member's_sign": {"agree": 4, "disagree": 0}, "on_each_pair's_order": {"agree": 5, "disagree": 0, "too_close_to_tell": 1}}, "PBEsol against r²SCAN+rVV10": {"on_each_member's_sign": {"agree": 4, "disagree": 0}, "on_each_pair's_order": {"agree": 5, "disagree": 0, "too_close_to_tell": 1}, "mean_difference": 3.55, "mean_absolute_difference_as_percent_of_the_mean_size": 12.7, "mean_absolute_difference_in_changes_between_members_as_percent_of_their_mean_size": 26.4}, "LDA against r²SCAN+rVV10": {"on_each_member's_sign": {"agree": 4, "disagree": 0}, "on_each_pair's_order": {"agree": 5, "disagree": 0, "too_close_to_tell": 1}, "mean_difference": 57.2, "mean_absolute_difference_as_percent_of_the_mean_size": 203.8, "mean_absolute_difference_in_changes_between_members_as_percent_of_their_mean_size": 613.4}}}, {"quantity": "the gap, in eV", "methods_and_checks": ["DFT in VASP at 0 K, in small ordered cells, from structures that the learned potential PET-MAD proposed. Each functional has its own relaxations, but for the hybrids and any G₀W₀, which are on the r²SCAN+rVV10 structures. Of the checks against measurements that bear on such cells, HSE06 passed 1 and missed none, as the members' records say. A doped cell is one arrangement in one shape of cell, either of which can decide the sign of a change."], "members": [{"member": "LaNiO₃", "note": "Its own record lists a doubt.", "r²SCAN+rVV10": 2.33, "PBEsol": 1.92, "LDA": 1.91, "HSE06": 3.49, "dielectric-dependent hybrid": 3.56}, {"member": "SrMoO₃", "note": "Its own record lists a doubt.", "r²SCAN+rVV10": 2.51, "PBEsol": 2.11, "LDA": 2.0, "HSE06": 3.62, "dielectric-dependent hybrid": 3.6}, {"member": "SrRuO₃", "note": "Its own record lists a doubt.", "r²SCAN+rVV10": 2.27, "PBEsol": 1.86, "LDA": 1.85, "HSE06": 3.39, "dielectric-dependent hybrid": 3.35}, {"member": "SrVO₃", "note": "Its own record lists a doubt.", "r²SCAN+rVV10": 2.33, "PBEsol": 1.91, "LDA": 1.9, "HSE06": 3.48, "dielectric-dependent hybrid": 3.53}], "agreement": {"margin": 0.02, "all methods": {"on_each_member's_sign": {"agree": 4, "disagree": 0}, "on_each_pair's_order": {"agree": 5, "disagree": 0, "too_close_to_tell": 1}}, "PBEsol against r²SCAN+rVV10": {"on_each_member's_sign": {"agree": 4, "disagree": 0}, "on_each_pair's_order": {"agree": 5, "disagree": 0, "too_close_to_tell": 1}, "mean_difference": -0.41, "mean_absolute_difference_as_percent_of_the_mean_size": 17.4, "mean_absolute_difference_in_changes_between_members_as_percent_of_their_mean_size": 8.3}, "LDA against r²SCAN+rVV10": {"on_each_member's_sign": {"agree": 4, "disagree": 0}, "on_each_pair's_order": {"agree": 5, "disagree": 0, "too_close_to_tell": 1}, "mean_difference": -0.445, "mean_absolute_difference_as_percent_of_the_mean_size": 18.9, "mean_absolute_difference_in_changes_between_members_as_percent_of_their_mean_size": 38.9}, "HSE06 against r²SCAN+rVV10": {"on_each_member's_sign": {"agree": 4, "disagree": 0}, "on_each_pair's_order": {"agree": 5, "disagree": 0, "too_close_to_tell": 1}, "mean_difference": 1.14, "mean_absolute_difference_as_percent_of_the_mean_size": 48.1, "mean_absolute_difference_in_changes_between_members_as_percent_of_their_mean_size": 25.0}, "dielectric-dependent hybrid against r²SCAN+rVV10": {"on_each_member's_sign": {"agree": 4, "disagree": 0}, "on_each_pair's_order": {"agree": 5, "disagree": 0, "too_close_to_tell": 1}, "mean_difference": 1.15, "mean_absolute_difference_as_percent_of_the_mean_size": 48.7, "mean_absolute_difference_in_changes_between_members_as_percent_of_their_mean_size": 77.8}}}]}